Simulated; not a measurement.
{"formula": "InTi2Cl8", "space_group": "C2/m", "property": "effective masses", "method": {"name": "r²SCAN+U+rVV10 without spin–orbit coupling or phonons, as the bare bands' conductivity masses, averaged over each edge's carriers at 300 K", "program": "The DFT code and BoltzTraP2 26.3.1"}, "notes": ["A carrier's mass is the harmonic mean over directions.", "The distance to the next band is the least at one k-point, among the states within 0.1 eV of the edge.", "The masses are averaged over magnetic domains.", "Spin–orbit coupling on its heavy atoms can change the masses markedly.", "The moments are held in their order, which a real crystal may have lost at 300 K. Another order, even of nearly the same energy, can halve or double a heavy mass.", "Values are capped at 50 mₑ. A heavier mass is only rough, and the interpolation's noise can make it far too light.", "These masses can depend strongly on the U, and with the same U two codes differed by a quarter in one of our tests. Real carriers in such a crystal may hop as small polarons, which are left out.", "The remaining notes are on the crystal's structure and ground state.", "In our tests on five chlorides and bromides, the gap in r²SCAN with a U was up to 1.5 eV too narrow.", "r²SCAN+U+rVV10 can choose the wrong magnetic order, or give one to a crystal that really has none.", "A U can give moments to a compound with one d electron that really has none, as it does the metal SrVO₃, and VO₂, whose ions really pair."], "caution": "Some of these results are doubtful; see the notes after them.", "values": {"electron_mass_mₑ": 20, "electron_masses_by_direction_mₑ": {"at 23° from c": 7.5, "across that direction": "over 50"}, "electron_density_of_states_mass_mₑ": 13, "effective_density_of_conduction_states_at_300_K_per_cm3": 1.1e+21, "distance_to_the_next_conduction_band_of_its_spin_eV": 0.75, "hole_mass_mₑ": 24, "hole_masses_by_direction_mₑ": {"at 10° from c": 11, "at 10° from the normal to the bc plane": 43, "along b": "over 50"}, "hole_density_of_states_mass_mₑ": 12, "effective_density_of_valence_states_at_300_K_per_cm3": 1e+21, "distance_to_the_next_valence_band_of_its_spin_eV": 1.66}, "structure": {"cell": {"a": 12.676, "b": 6.874, "c": 7.859, "beta": 105.18}, "sites": [["In", "2a", 0, 0, 0], ["Ti", "4i", 0.2116, 0, 0.6884], ["Cl", "4i", 0.1639, 0, 0.3928], ["Cl", "4i", 0.3903, 0, 0.8089], ["Cl", "8j", 0.1317, 0.2451, 0.7933]], "relaxed_in": "r²SCAN+U+rVV10 (U = 1.4 eV on Ti)", "starting_structure": "a calculated one from the Alexandria database"}, "ground_state": {"method": "r²SCAN+U+rVV10", "program": "dft", "energy_above_hull_meV_per_atom": 181, "magnetic_order": "antiferromagnetic", "kind_of_order_is_decided_in_this_method": false}, "notes_on_the_results": {"notes": ["Electrons: 7.54 mₑ at 23° from c and 96 across that direction, with a harmonic mean of 19.6. Their density-of-states mass, with all bands and valleys, is 12.7 mₑ. At the edge's own wavevector, the next band of its spin lies 0.83 eV higher. Among the states within 0.1 eV of the edge, that vertical distance falls to about 0.75 eV.", "Holes: 10.9 mₑ at 10° from c, 42.6 at 10° from the normal to the bc plane and 110 along b, with a harmonic mean of 24.0. Their density-of-states mass, with all bands and valleys, is 11.8 mₑ. At the edge's own wavevector, the next band of its spin lies 1.79 eV lower. Among the states within 0.1 eV of the edge, that vertical distance falls to about 1.66 eV.", "The real crystal may be a metal, without these band edges.", "The magnetic cell is twice as large as the crystal's primitive cell. That folds the bands, so the next band can be the same one, brought from another wavevector.", "The remaining notes are on the crystal's structure and ground state.", "The magnetic order is undecided, since the lowest states are too close to rank with confidence.", "The gap depends on the order: in r²SCAN+U+rVV10 and on the same k-points, another state, with a net moment of 1.0 μB per formula unit, has no gap."], "on_the_method": {"known_error": "We have no test on magnets or on bands as narrow as its electrons' and holes', whose masses depend strongly on the functional and the U, and whose real carriers often hop as small polarons."}}, "run_times": {"this_property": ["r²SCAN+U+rVV10 single point with band energies, 5 runs (22 atoms, 192 k-points, spin-polarised): from 64 s (bands at 1 k-point) to 5.3 min (bands at 320 k-points) on 16 vCPUs (Intel Xeon), summing to 15 min.", "BoltzTraP2, band interpolation and Boltzmann transport (22 atoms, 4 bands, 265 irreducible k-points): 2 s on 4 vCPUs (Intel Xeon).", "Together these used 4.1 vCPU-hours."]}}